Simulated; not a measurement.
{"formula": "K5H3F2", "space_group": "C2/m", "property": "spin–orbit splittings at the band edges", "method": {"name": "r²SCAN with spin–orbit coupling", "program": "dft", "known_error": "In our tests on 11 semiconductors with no atom heavier than tellurium, r²SCAN's split-off energies were typically 5% under the measured ones (in Carrier and Wei, arXiv:cond-mat/0403409), while its gaps are usually too narrow, and its spin splittings have had only one test against measurement (Sakano et al., arXiv:1205.3005)."}, "notes": ["The bands, and so the gap, were made self-consistent with spin–orbit coupling, with no atom moved.", "The crystal has an inversion, which with time reversal keeps every level twofold, so no band's spins are split.", "Coordinates of k are in the reciprocal axes of the conventional cell.", "The remaining notes are on the crystal's structure and ground state.", "The gap in r²SCAN is typically 20 to 30% too narrow, by our tests."], "values": {"r²SCAN_gap_without_the_coupling_eV": 4.34, "r²SCAN_gap_with_the_coupling_eV": 4.34, "valence_top_at": "zone-boundary point k = (0, 0, 0.5)", "conduction_bottom_at": "zone-boundary point k = (1, 0, 0)", "valence_spin_splitting_meV": 0, "valence_spin_splitting_coefficient_α_eV_Å": 0, "conduction_spin_splitting_meV": 0, "conduction_spin_splitting_coefficient_α_eV_Å": 0}, "structure": {"cell": {"a": 12.867, "b": 3.885, "c": 9.518, "beta": 119.45}, "sites": [["K", "2a", 0, 0, 0], ["K", "4i", 0.1982, 0, 0.8116], ["K", "4i", 0.4032, 0, 0.6072], ["H", "2c", 0, 0, 0.5], ["H", "4i", 0.2015, 0, 0.2951], ["F", "4i", 0.4007, 0, 0.0972]], "relaxed_in": "r²SCAN", "starting_structure": "a calculated one from the Alexandria database"}, "ground_state": {"method": "r²SCAN", "program": "dft", "energy_above_hull_meV_per_atom": 6, "magnetic_order": "none"}, "notes_on_the_results": {"notes": ["Without the coupling, neither edge is a threefold level that lies clear of the other bands, so no split-off energy is given."]}, "run_times": {"this_property": ["r²SCAN+SOC single point with band energies (10 atoms, 48 k-points, with a search for the band edges over many further k-points): 5 s on 16 vCPUs (AMD EPYC)."]}}